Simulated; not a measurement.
{"formula": "BaTiO3", "space_group": "P6_3/mmc", "property": "point defect", "of": {"defect": "F on O's site", "site": ["O", "6h", 0.5179, 0.0358, 0.25]}, "method": {"name": "HSE06 supercell at one k-point, with the atoms held where r²SCAN left them after a search in PBEsol, and corrected for its size", "program": "VASP 6.6.1, with our DFT code for the band gap and the permittivities, and pydefect 0.10.1 for the correction"}, "notes": ["Only the nearest neighbours are listed, so longer bonds may be left out.", "In such a compound of Ti, HSE06's gap may be too wide as well as too narrow, and the levels' depths err with it.", "The remaining notes are on the crystal's structure and ground state.", "The crystal lies 8 meV per atom above another structure of this formula, a measured one (COD 9016624) in space group R3m.", "A real form can lie above another if it is made at high pressure or temperature. DFT can also misrank two forms, as r²SCAN puts rutile above anatase, and hcp Co above bcc.", "The gap in r²SCAN is typically 20 to 30% too narrow, by our tests."], "caution": "Some of these results are doubtful; see the notes after them.", "structure": {"cell": {"a": 5.727, "c": 13.954}, "sites": [["Ba", "2b", 0, 0, 0.25], ["Ba", "4f", "1/3", "2/3", 0.097], ["Ti", "2a", 0, 0, 0], ["Ti", "4f", "1/3", "2/3", 0.6537], ["O", "6h", 0.5179, 0.0358, 0.25], ["O", "12k", 0.1652, 0.3304, 0.5806]], "relaxed_in": "r²SCAN", "starting_structure": "a measured one from the Crystallography Open Database"}, "values": {"host_band_gap_eV": 3.32, "stable_charges": [1, 0], "further_charges_may_be_stable": true, "transition_levels": [{"charges": "+1/0", "above_valence_band_eV": null, "below_conduction_band_eV": null}]}, "ground_state": {"method": "r²SCAN", "program": "our DFT code", "energy_above_hull_meV_per_atom": 8, "magnetic_order": "none"}, "notes_on_the_results": {"notes": ["The perfect crystal gains by a distortion that a defect or a carrier set off in another calculation, so it is probably unstable at 0 K, and these numbers are for the undistorted form.", "Charges from +1 to −1 were calculated, in a supercell of 90 atoms whose images lie 9.9 Å apart. There, at one mean-value k-point, away from Γ, VASP relaxed ten defect structures with PBEsol, and then, with r²SCAN, the best at each charge that the defect held. A relaxation stops, often at its first step in the second functional, once it is predicted to gain under 4 meV more in the first or 8 meV in the second, and that gain is counted. One that runs out of steps may have up to 50 meV left. The size correction (after Kumagai and Oba) uses a static permittivity taken as 121 to over 200 by axis. In our DFT code's perturbation theory with r²SCAN a polar vibration is imaginary, at 123i cm⁻¹, so the crystal has no static permittivity of its own, and that vibration is taken as real and very soft. Of two sites it is on the one that is lowest at a charge of +1, by 0.38 eV in PBEsol. Its other charges were started only there, and on another site its levels may differ.", "VASP then ran HSE06 on two of the defect's structures and on the perfect cell, with the atoms held. Those are the states that were stable in r²SCAN or might become so, and the hybrid hasn't tested any other charge. The valence-band top is the perfect cell's highest level, moved by r²SCAN's step from its k-point to the true top, and the gap of 3.3 eV is HSE06's by our DFT code.", "A carrier is widely spread in the hybrid. In so small a cell its exchange with itself and the size correction then make its level too deep, so that isn't settled.", "As the Fermi level rises through the gap, the defect's charge goes from +1 to 0. (+1/0) isn't settled, and came out 3.29 eV above the valence-band top and 0.02 eV below the conduction-band bottom. No negative state was found to be stable in the gap (but no starting structure put a second electron into the first one's distortion).", "Counting from the valence-band top, the study from r²SCAN's energies, in the same gap, has (+1/0) at 3.28 eV. That study's energy at a charge of 0 isn't plain r²SCAN's, whose self-interaction tends to spread a carrier. The trapped electron's energy is taken from its orbital, as calculated in the same structure without that carrier. Not all of that study's levels are settled.", "At a charge of +1, it has 2 Ti at 2.26 Å, 2 O at 2.61 Å and 4 Ba at 2.72 to 2.89 Å, where O had 2 Ti at 2.00 Å, 2 O at 2.56 Å and 4 Ba at 2.81 to 2.87 Å. At a charge of 0, with one unpaired electron and 38% of the atoms' spin on one Ti, it has 2 Ti at 2.26 Å, 2 O at 2.61 Å and 4 Ba at 2.74 to 2.90 Å, where O had 2 Ti at 2.00 Å, 2 O at 2.56 Å and 4 Ba at 2.81 to 2.87 Å.", "At a charge of 0 a carrier has a wide orbital, which in so small a cell gains up to 0.11 eV too much by exchange with itself, so it may be bound that much less.", "At a charge of −1 the extra electrons spread widely from each of the search's usual starting structures that settled in PBEsol, whose conduction band lies too low. So three distorted starting structures were relaxed again at a k-point where that band lies 0.19 eV higher. None gave a settled structure with those electrons localised in the gap. A DX centre isn't ruled out."], "on_the_method": {"known_error": "Twenty donors' levels were 0.13 eV from measured ones on average, but the eight deeper than 0.1 eV were 0.3 off and the worst 1.2."}}, "run_times": {"this_property": ["Our DFT code, r²SCAN single point (30 atoms, 32 k-points): 21 s on 4 vCPUs (Intel Xeon Platinum 8488C).", "Our DFT code, HSE06 single point (30 atoms, 32 k-points): 66 s on 16 vCPUs (AMD EPYC).", "Our DFT code, r²SCAN single point with band energies (30 atoms, 75 k-points, bands at 4 k-points): 23 s on 4 vCPUs (Intel Xeon 6975P-C).", "Our DFT code, r²SCAN DFPT Γ-point phonons, permittivity and Born charges with their ground state (30 atoms, 50 k-points, further k-points of its own for the field's response): 1.8 min on 16 vCPUs (AMD EPYC).", "pydefect, finite-size charge corrections, 13 runs: 2 to 3 s each on 4 vCPUs, summing to 29 s.", "Its runs, timed or not, include those on the perfect crystal, and the semilocal search for the defect's structures."]}}